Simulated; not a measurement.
{"material": "amorphous Si₆₃C₂₃H₁₄ at 2.222 g/cm³", "nominal_atomic_percent": {"C": 23.0, "H": 14.0, "Si": 63.0}, "how_its_cells_were_made": "Learned potentials (NEPs) cooled 6 melts of about 113 atoms (starting temperature 2800 to 3400 K) at 6.2 to 100 K/ps, at the stated density. Of several coolings of each, the amorphous one of lowest energy was annealed by the learned potential PET-MAD. The amorphous ones were 1 from NEP89 and 5 from the NEP fitted to PBEsol. VASP, in r²SCAN+rVV10 without spin, then relaxed each glass's atoms at 0 K. Springs hindered gas molecules from forming while it was hot. The density is an input. So fast a quench leaves far more dangling bonds than a real film has, and the composition may really crystallise or unmix.", "cells": 6, "density": {"method": "It's an input.", "g_per_cm3": 2.22}, "pressure": {"method": "The static pressure at that density, in r²SCAN+rVV10 by our DFT code.", "known_error": "It was within 1.5 GPa of VASP's in 19 films. It depends on the quench, and isn't a prediction of a deposited film's stress.", "gpa": -3.6}, "thermal_conductivity": {"method": "Calculated by the harmonic theory of Allen and Feldman, in r²SCAN+rVV10 without spin, by our plane-wave PAW DFT code. That relaxed each cell's atoms again at its volume, to 0.003 eV/Å, and found its force constants by perturbation theory, at 500 eV and the k-point (¼, ¼, ¼). They were interpolated to 4×4×4 wavevectors, with the long-ranged forces of the Born charges. Those forces are left out in cells 1, 4 and 5, where the filled and empty levels at that k-point, which may be a defect's, lie within 0.5 eV, and the levels there are smeared by 0.05 eV. A mode's diffusivity sums its couplings to the others by the heat flux, and we gave that sum's delta function a Gaussian's standard deviation of 1.2 to 1.3 meV, which is four spacings of the lower half of the modes. The modes have Bose–Einstein statistics, and the structure is frozen at every temperature. Anharmonicity, the long free paths of sound waves, any electrons' heat and a film's interfaces are left out.", "known_error": "It failed its check, and can read far too low. For 17 films of silicon nitride, silicon and carbon at room temperature, it gave a median 0.7 of the measured value, and 0.4 to 1.0 for eight in ten. It told them apart no better than one constant does. Hydrogenated silicon came out at a third of the measured value, and a bulk diamond-like carbon at under a tenth. Three carbon films read 0.8 to 1.5 at room temperature, and 0.4 to 0.9 at 100 K.", "numerical_tests": "In tests on ten networks' cells, more k-points moved the value at 300 K by 1% or less, and the Born charges' forces by up to 3%. Twice the atoms raised silicon's by 11%. VASP's force constants, with our own sum, agreed within about 1% in one cell.", "cautions": ["Some of these results are doubtful; see the notes after them."], "at_300_k_w_per_m_k": 0.666, "its_standard_error_over_the_cells": 0.02, "by_cell_at_300_k_w_per_m_k": {"1": 0.684, "2": 0.731, "3": 0.65, "4": 0.609, "5": 0.674, "6": 0.646}, "thermal_diffusivity_at_300_k_mm2_per_s": 0.379, "by_temperature_w_per_m_k": {"100 K": 0.351, "150 K": 0.489, "200 K": 0.575, "250 K": 0.63, "300 K": 0.666, "400 K": 0.708, "500 K": 0.731, "600 K": 0.744}, "notes_on_the_results": {"cautions": ["In cell 2, halving or doubling the Gaussian changes the value at 300 K by 10%.", "In every cell, halving or doubling the Gaussian changes the value at 100 K by 11 to 20%."]}}, "minimum_thermal_conductivity": {"method": "Cahill and Pohl's formula, for comparison, with the speeds of sound from Voigt's averages of VASP's r²SCAN+rVV10 elastic constants. For those a learned potential proposed how the ions follow a strain.", "known_error": "For 17 films, the value at 300 K was a median 0.75 of the measured one, and 0.55 to 1.5 for eight in ten. It told them apart no better than one constant does.", "longitudinal_and_transverse_speeds_km_per_s": [7.68, 4.75], "at_300_k_w_per_m_k": 1.2, "at_high_temperature_w_per_m_k": 1.5}, "thermodynamics": {"method": "Our harmonic sums over the same r²SCAN+rVV10 modes of our DFT code, at constant volume.", "known_error": "They weren't checked against measurements. They leave out anharmonicity, expansion, the glass transition and the configurational entropy.", "heat_capacity_j_per_g_k": {"100 K": 0.252, "150 K": 0.431, "200 K": 0.581, "250 K": 0.699, "300 K": 0.79, "400 K": 0.913, "500 K": 0.988, "600 K": 1.04}, "vibrational_entropy_at_300_k_j_per_k_and_mole_of_atoms": 14.2, "zero_point_energy_mev_per_atom": 99.4}, "vibrations": {"method": "Our sums over the same harmonic r²SCAN+rVV10 modes and Allen–Feldman diffusivities of our DFT code, with the cells pooled. A participation ratio is 1 where all atoms share a mode's energy equally.", "known_error": "They weren't checked against measurements. In four cells of various glasses, VASP's wavenumbers agreed within about 5 cm⁻¹ (root mean square). So small a cell describes the lowest band poorly, and overstates a localised mode's participation ratio.", "columns": ["per cent of the modes", "their mean diffusivity in mm²/s", "per cent of the conductivity at 300 K", "their mean participation ratio at Γ", "per cent of the infrared intensity at Γ, by the Born charges of cells 2, 3 and 6"], "by_wavenumber_per_cm": {"0 to 200": [15.9, 0.768, 47.7, 0.33, 0.9], "200 to 400": [30.4, 0.393, 41.1, 0.38, 2.9], "400 to 600": [22.0, 0.144, 8.7, 0.23, 8.4], "600 to 800": [18.3, 0.068, 2.1, 0.11, 56.7], "800 to 1000": [7.6, 0.038, 0.3, 0.06, 19.4], "1000 to 1200": [0.5, 0.002, 0.0, 0.02, 0.8], "1200 to 1400": [0.3, 0.001, 0.0, 0.02, 2.2], "1400 to 1600": [0.3, 0.006, 0.0, 0.02, 0.0], "1600 to 1800": [0.1, 0.025, 0.0, 0.01, 3.1], "1800 to 2000": [0.2, 0.0, 0.0, 0.01, 0.4], "2000 to 2200": [3.4, 0.002, 0.0, 0.01, 4.9], "2200 to 2400": [0.2, 0.0, 0.0, 0.01, 0.4], "2800 to 3000": [0.2, 0.0, 0.0, 0.01, 0.0], "3000 to 3200": [0.5, 0.0, 0.0, 0.02, 0.0]}}, "dielectric_response": {"method": "Perturbation theory in r²SCAN+rVV10 by our DFT code, on a shifted 2×2×2 mesh, with the ions' part from the harmonic modes at Γ. One soft mode can dominate that part in a cell, so these are medians over cells 2, 3 and 6.", "known_error": "These weren't checked against measurements, and defect levels in a quenched cell's gap can inflate them. In 16 cells the electronic constant was a median 7% above that of a method in VASP, and the static one 11%.", "electronic_dielectric_constant": 11.4, "static_dielectric_constant": 14.2, "mean_born_charges_e": {"C": -2.94, "H": -0.63, "Si": 1.2}}, "run_times": ["r²SCAN+rVV10 relaxation, perturbation theory and Allen–Feldman sums in our DFT code, 3 runs (113 to 114 atoms): 1,016 to 1,583 s each on 16 vCPUs (AMD EPYC).", "r²SCAN+rVV10 relaxation, perturbation theory with a field and Allen–Feldman sums in our DFT code, 3 runs (113 to 114 atoms): 1,536 to 1,823 s each on 16 vCPUs (AMD EPYC)."]}